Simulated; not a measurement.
{"material": "A free film of non-polar orthorhombic (Pbcn) HfO2 with (010) faces, 6 layers of cations thick, at its crystal's own lattice, with 2 × (H2O taken up) on each face of the cell", "series": ["A free film of HfO2 with faces that come from the fluorite cube's {100}, 6 layers of cations thick, at its crystal's own lattice, with 2 × (H2O taken up) on each face of the cell. What changes is the phase and its face.", "A free film of non-polar orthorhombic (Pbcn) HfO2 with (010) faces, 6 layers of cations thick, at its crystal's own lattice, with both faces ended alike. What changes is the ending.", "A free film of non-polar orthorhombic (Pbcn) HfO2 with (010) faces, 6 layers of cations thick, at its crystal's own lattice, with n × (H2O taken up) on each face of the cell. What changes is the number n.", "A free film of a compound in the phase non-polar orthorhombic (Pbcn) with (010) faces, 6 layers of cations thick, at its crystal's own lattice, with 2 × (H2O taken up) on each face of the cell. What changes is the compound."], "method": "Plane-wave PAW DFT in VASP 6.6.1, with static nuclei and a 600 eV cutoff, on a neutral periodic film of Hf12O28H8 with 14 Å of vacuum and a dipole correction. It was cut from the crystal's r²SCAN+rVV10 structure (indexed on a cell of 4.899, 5.708 and 5.204 Å at 90.0°, 90.0° and 90.0°), with a face of 4.899 × 5.204 Å at 90.0°. Energies are on a 2×2 k-mesh that is shifted off Γ. Levels are on a 2×2 one with Γ, which can miss a band's edge, and so are HSE06's energies, as differences from r²SCAN+rVV10's. One-shot HSE06 is HSE06's energy and levels on r²SCAN+rVV10's orbitals, without self-consistency. There is no vibrational energy, substrate or electrode. The learned potential PET-MAD, with an electrostatic term of ours, relaxed 740 arrangements of a face on 2 cuts of the crystal, with the inside held, and then 64 whole films. It also relaxed 7 starts made from the forms that like films take at another thickness or strain, in a smaller cell or in a like compound. With steps from PET-MAD, r²SCAN+rVV10 relaxed 6 structures, and this is the lowest that keeps the phase. The others ended +0.00, +0.01, +0.01, +0.01 and -0.56 eV from it. No larger cell was searched, and no other phase unless this film or a like one fell into it. Every atom was free, with no symmetry. The other functionals' values are single points on that structure and on its crystal's. By our own marks, a film keeps its phase if at most a twentieth of its middle layers' bonds break, as few are new, and as vectors they lie within 0.35 Å of the crystal's on average. A bond that moves by over 1.2 Å counts as broken.", "known_errors": ["r²SCAN+rVV10's adsorption energies of water, with no vibrations, against 10 heats measured on oxides' powders: 39% off on average (our mark is 25%), and 10 are too large in size; the changes between them are 59% off (mark 50%), and 26 of 33 go the right way. This missed our marks.", "r²SCAN+rVV10's adsorption energies of water and ammonia, with no vibrations, against 6 from thermal desorption off single faces of TiO2 and MgO: 24% off on average (our mark is 25%), and 5 are too large in size; the changes between them are 40% off (mark 50%), and 6 of 6 go the right way. This met our marks.", "r²SCAN+rVV10's surface energies with water, against 7 measured on powders: 62% off on average (our mark is 25%), and 0 are too large in size; the changes between them are 92% off (mark 50%), and 13 of 17 go the right way. This missed our marks.", "The crystals' ionisation energies in HSE06, one-shot or self-consistent, against 9 from photoemission on oxides and GaN: 7% off on average (our mark is 10%), and 3 are too large in size; the changes between them are 71% off (mark 50%), and 24 of 27 go the right way. This missed our marks.", "A search with twice the effort, from another seed, found a lower form, by over 0.02 J/m², in 3 of 34 films with an ending or moved ions that keep their phase. The largest gain was 0.09 J/m², or 8% of their mean surface energy.", "The records give the forms so found, but a film with no such start may have missed as much.", "With hydrogen on the faces, the levels depend on which of several nearly tied arrangements is lowest. In 33 of our first 94 watered films with several forms, those within 0.1 eV of each other differed by over 0.5 eV in the vacuum's step, and by up to 1.9 eV, or 30% of an ionisation energy.", "In PBEsol, Quantum ESPRESSO's energies for each area differ from VASP's by 1.1% on average, in 82 of our bare films.", "On average over the 348 of our bare HfO2 films that had both, one-shot HSE06 differs from self-consistent HSE06 by 0.3% in the energy for each area, +0.05 eV (+0.6%) in the ionisation energy and +0.13 eV (+2.5%) in the gap.", "Another code, our DFT code, with its own PAW files, puts the polar, antipolar and tetragonal crystals' r²SCAN+rVV10 energies over the monoclinic's within 2.1 meV per cation of VASP's, and within 3.5%."], "doubts": ["Some of these results are doubtful; see the notes after them."], "thickness_at_the_crystal's_density_nm": 1.71, "r²SCAN+rVV10_phase": "Of the 36 bonds that its middle has as cut, it has broken 0, and it has made 0 new. As vectors they lie 0.02 Å from the crystal's. The coordination there is 5.9. So it keeps its phase. It is only metastable, as another film that was found lies 0.56 eV a cell (47 meV per cation) lower in r²SCAN+rVV10, at the same lattice. Of the 36 bonds that that one's middle has as cut, it has broken 0, and it has made 6 new. As vectors they lie 0.40 Å from the crystal's. The coordination there is 6.7. So it has left its phase, as it was cut. Of the compound's crystals that we calculated, each turned and strained to fit, the nearest to its middle is monoclinic (P2₁/c), with the atoms a root-mean-square 0.19 Å off, and the next is non-polar orthorhombic (Pbcn), at 0.33 Å. That is no close fit.", "energies": {"about": "The film's energy over that of its crystal and the gases, for the area of its two faces, so it's their mean. The cell takes up 4 H2O, as free molecules at 0 K.", "surface_energy_J_per_m2": {"r²SCAN+rVV10": -0.098, "r²SCAN": -0.135, "PBEsol": -0.219, "LDA": -0.506, "one-shot HSE06": -0.029, "HSE06": -0.034}, "the_compound's_usual_phase": "monoclinic (P2₁/c)", "the_film's_energy_over_that_phase's_crystal_and_the_gases_meV_per_cation": {"r²SCAN+rVV10": 94.4, "r²SCAN": 56.9, "PBEsol": 75.1, "LDA": 50.5, "one-shot HSE06": 57.7, "HSE06": 56.4}, "its_own_crystal's_part_of_that_meV_per_cation": {"r²SCAN+rVV10": 120.4, "r²SCAN": 92.7, "PBEsol": 133.1, "LDA": 184.9, "one-shot HSE06": 65.4, "HSE06": 65.5}, "coverage": "7.84 × (H2O taken up) per nm²", "energy_of_the_change_from_the_bare_film_eV": {"for": "each (H2O taken up)", "r²SCAN+rVV10": -1.465, "r²SCAN": -1.326, "PBEsol": -1.304, "LDA": -1.695, "one-shot HSE06": -1.149, "HSE06": -1.151, "methods_agree_on_the_sign": "yes"}}, "r²SCAN+rVV10_stress": {"about": "The film's stress beyond its crystal's, as the mean of its two faces. It's positive where a face would shrink, and x is along the cell's first axis.", "surface_stress_N_per_m": {"xx": 1.33, "yy": -0.69, "xy": 0.15}}, "levels_eV": {"the_top's_vacuum_over_the_bottom's": {"r²SCAN+rVV10": 0.03, "r²SCAN": 0.03, "PBEsol": 0.03, "LDA": 0.03, "HSE06": 0.03}, "about_the_edges": "Against the vacuum beside each face. The film's own edges are its last filled and first empty levels, wherever in the film they lie. The crystal's edges are those of the bulk, placed by the mean potential at the middle layers' cations, so they leave out surface states and confinement.", "the_film's_own_edges": {"r²SCAN+rVV10": {"top": {"ionisation_energy": 6.74, "electron_affinity": 1.38}, "bottom": {"ionisation_energy": 6.71, "electron_affinity": 1.35}, "gap": 5.36}, "one-shot HSE06": {"top": {"ionisation_energy": 7.51, "electron_affinity": 0.91}, "bottom": {"ionisation_energy": 7.48, "electron_affinity": 0.88}, "gap": 6.6}, "HSE06": {"top": {"ionisation_energy": 7.51, "electron_affinity": 1.02}, "bottom": {"ionisation_energy": 7.48, "electron_affinity": 0.99}, "gap": 6.49}}, "the_crystal's_edges": {"r²SCAN+rVV10": {"top": {"ionisation_energy": 6.76, "electron_affinity": 1.38}, "bottom": {"ionisation_energy": 6.73, "electron_affinity": 1.35}, "gap": 5.38}, "one-shot HSE06": {"top": {"ionisation_energy": 7.5, "electron_affinity": 0.9}, "bottom": {"ionisation_energy": 7.47, "electron_affinity": 0.87}, "gap": 6.6}, "HSE06": {"top": {"ionisation_energy": 7.51, "electron_affinity": 1.02}, "bottom": {"ionisation_energy": 7.48, "electron_affinity": 0.99}, "gap": 6.49}}, "change_in_the_crystal's_ionisation_energy_from_the_bare_film_as_the_faces'_mean": {"r²SCAN+rVV10": -1.09, "one-shot HSE06": -1.09, "HSE06": -1.06, "methods_agree_on_the_sign": "yes"}}, "r²SCAN+rVV10_structure": {"about": "Coordinations are Hoppe's effective ones, with their weighted bond lengths. An anion's charge is Bader's, with its hydrogens'. A face's anions are those down to 1.2 Å under its outer layer of cations. As cut, each layer has cations at more than one height, and the spacings are between the layers' mean heights, not between single planes.", "space_group_within_0.05_A": "Pc", "its_cut_leaves_two_like_faces": true, "the_crystal": {"coordination": 5.9, "bond_A": 2.081, "bader_charge_e": 2.67, "anions": ["8 O on 3 cations at 2.09 Å, -1.33 e"]}, "layers_of_cations_from_the_top": {"coordination": [5.8, 5.9, 5.9, 5.9, 5.9, 5.8], "bond_A": [2.081, 2.081, 2.081, 2.081, 2.081, 2.081], "bader_charge_e": [2.67, 2.66, 2.66, 2.66, 2.66, 2.67]}, "spacings_between_them_A": [2.89, 2.865, 2.861, 2.865, 2.889], "their_changes_from_the_crystal's_percent": [1.2, 0.4, 0.2, 0.4, 1.2], "each_face's_anions_and_any_foreign_ones_inside": {"top": ["1 O on 2 cations at 2.00 Å, -1.29 e", "2 O on 3 cations at 2.10 Å, -1.34 e", "1 OH on 1 cation at 2.07 Å, -0.68 e", "1 OH on 2 cations at 2.13 Å, -0.70 e", "1 OH2 on 1 cation at 2.26 Å, -0.00 e"], "bottom": ["1 O on 2 cations at 2.00 Å, -1.29 e", "2 O on 3 cations at 2.10 Å, -1.34 e", "1 OH on 1 cation at 2.07 Å, -0.68 e", "1 OH on 2 cations at 2.13 Å, -0.70 e", "1 OH2 on 1 cation at 2.26 Å, -0.00 e"]}, "cell_A": [[4.899, 0.0, 0.0], [0.0, 5.204, 0.0], [0.0, 0.0, 33.9]], "fractional_positions": {"H": "0.2148 0.0238 0.7930; 0.6830 0.5531 0.7769; 0.5281 0.2781 0.7747; 0.0490 0.7144 0.7368; 0.0494 0.2145 0.2632; 0.5283 0.7780 0.2254; 0.6832 0.0531 0.2231; 0.2148 0.5242 0.2070", "O": "0.7144 0.3711 0.7738; 0.2615 0.1335 0.7713; 0.7818 0.9015 0.7348; 0.2020 0.5892 0.7333; 0.7197 0.4134 0.6890; 0.2685 0.0766 0.6872; 0.7244 0.9197 0.6506; 0.2786 0.5789 0.6498; 0.7755 0.4210 0.6028; 0.2273 0.0786 0.6024; 0.7750 0.9221 0.5664; 0.2245 0.5785 0.5662; 0.7253 0.4227 0.5180; 0.2742 0.0784 0.5180; 0.2743 0.5785 0.4820; 0.7252 0.9227 0.4820; 0.2246 0.0786 0.4339; 0.7750 0.4222 0.4336; 0.2273 0.5788 0.3977; 0.7756 0.9211 0.3972; 0.2787 0.0791 0.3502; 0.7246 0.4199 0.3494; 0.2688 0.5768 0.3128; 0.7200 0.9136 0.3111; 0.2023 0.0893 0.2668; 0.7821 0.4016 0.2652; 0.2617 0.6335 0.2287; 0.7146 0.8711 0.2263", "Hf": "0.9959 0.2245 0.7261; 0.5073 0.7503 0.6978; 0.4996 0.2508 0.6393; 0.0021 0.7503 0.6141; 0.9998 0.2502 0.5544; 0.4999 0.7509 0.5300; 0.5000 0.2509 0.4700; 0.9999 0.7503 0.4456; 0.0022 0.2504 0.3859; 0.4997 0.7510 0.3607; 0.5076 0.2504 0.3022; 0.9962 0.7247 0.2740"}}, "notes_on_the_results": {"doubts": ["Any faces with which it leaves its phase are passed over, so its faces needn't be those that it has at other thicknesses.", "No barrier towards the lower film was calculated, so this one may only rest on a shoulder on the way there."]}, "run_times": ["a crystal's r²SCAN+rVV10 relaxation in VASP, with steps from PET-MAD, 3 runs (12 to 24 atoms): 415 to 482 s each on 16 vCPUs (AMD EPYC).", "a search of the faces with the learned potential PET-MAD, 6 runs (36 to 48 atoms): 144 to 445 s each on 16 vCPUs (AMD EPYC, Intel Xeon).", "a film's r²SCAN+rVV10 relaxation in VASP, with steps from PET-MAD, 7 runs (36 to 48 atoms): 446 to 2,076 s each on 16 vCPUs (AMD EPYC, Intel Xeon).", "relaxations with the learned potential PET-MAD, 5 runs (36 to 48 atoms): 33 to 61 s each on 8 vCPUs (AMD EPYC, Intel Xeon).", "a film's single points in VASP, in r²SCAN+rVV10, r²SCAN, PBEsol and the LDA, with Bader's charges by critic2, 2 runs (36 to 48 atoms): 399 to 541 s each on 16 vCPUs (AMD EPYC).", "a film's one-shot HSE06 single point in VASP, after one in r²SCAN+rVV10, 2 runs (36 to 48 atoms): 317 to 544 s each on 16 vCPUs (AMD EPYC).", "a film's HSE06 single point in VASP, after one in r²SCAN+rVV10, 2 runs (36 to 48 atoms): 1,347 to 2,421 s each on 32 vCPUs (AMD EPYC, Intel Xeon).", "a crystal's single points in VASP, in r²SCAN+rVV10, r²SCAN, PBEsol and the LDA, with Bader's charges by critic2 (12 atoms): 131 s on 8 vCPUs (Intel Xeon).", "a crystal's one-shot HSE06 single point in VASP, after one in r²SCAN+rVV10, 3 runs (12 atoms): 96 to 192 s each on 8 vCPUs (AMD EPYC).", "a crystal's HSE06 single point in VASP, after one in r²SCAN+rVV10 (12 atoms): 729 s on 16 vCPUs (AMD EPYC).", "a crystal's single points in VASP, in r²SCAN+rVV10, r²SCAN, PBEsol and the LDA, with Bader's charges by critic2, 2 runs (12 atoms): 176 to 228 s each on 16 vCPUs (AMD EPYC).", "a crystal's HSE06 single point in VASP, after one in r²SCAN+rVV10, 2 runs (12 atoms): 583 to 905 s each on 32 vCPUs (AMD EPYC).", "a molecule's r²SCAN+rVV10 relaxation in VASP, and its single points in the other functionals (3 atoms): 457 s on 16 vCPUs (AMD EPYC).", "a crystal's r²SCAN+rVV10 relaxation in VASP, with steps from PET-MAD, 6 runs (12 atoms): 264 to 519 s each on 8 vCPUs (AMD EPYC)."]}